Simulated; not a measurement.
{"formula": "Sc6Ni2Ga", "space_group": "Immm", "property": "orbital make-up of the electronic states", "method": {"name": "r²SCAN, with Löwdin's projections of the states", "program": "our DFT code", "known_error": "In our tests on 61 crystals, our DFT code and VASP agreed within 0.05 eV on a centre and 1 point on a share nine times in ten, but another choice of orbitals often changes a share by 10 to 60% of itself, and typically moves a centre by 0.1 eV, or by 0.3 for an early metal's d and 0.7 for a metal's p."}, "notes": ["Our DFT code projects the states on free atoms' orbitals, made orthogonal by Löwdin's method, and our own script averages over energy, so counts and shares are approximate.", "A shell's centre is the mean energy of the middle 80% of its filled states, over all its element's atoms, and its marks are the means around their 10% and 90% points. Its count includes its share of the bonds, so a formally empty shell has one too.", "Energies are from the Fermi level, and states are counted down to −12 eV, or −17 for Sc 3d, Ga 4s and Ga 4p. A shell may have gaps between its marks, so its centre is a mean and needn't be a level. Weight in a distant band can pull a mark far out, and the centre too.", "Densities of states are of both spins, and are converged to about 5%, except beside narrow peaks and in dips. Those at the Fermi level are averaged over about 0.1 eV, so beside a steep edge they take in its tail.", "The rest of the states lies in shells that aren't named, such as most elements' outer s, or in no orbital, as between the atoms. Most metals' empty p shells aren't projected on, so their neighbours' counts and shares take in part of that weight.", "The d shell of Sc is wide enough to take in part of the neighbours' states, so its weight in the filled states and at the Fermi level can be too high."], "structure": {"cell": {"a": 8.741, "b": 8.801, "c": 9.174}, "sites": [["Sc", "8l", 0, 0.2975, 0.2354], ["Sc", "8m", 0.2023, 0, 0.1741], ["Sc", "8n", 0.2825, 0.3171, 0], ["Ni", "4g", 0, 0.1479, 0], ["Ni", "4i", 0, 0, 0.373], ["Ga", "2b", 0, 0.5, 0.5], ["Ga", "2d", 0.5, 0, 0.5]], "relaxed_in": "r²SCAN", "starting_structure": "a calculated one from the Alexandria database"}, "values": {"filled_shells": {"Sc 3d": {"electrons_per_atom": 1.8, "centre_eV": -1.44, "lower_mark_eV": -3.4, "upper_mark_eV": -0.2}, "Ni 3d": {"electrons_per_atom": 8.9, "centre_eV": -2.34, "lower_mark_eV": -3.0, "upper_mark_eV": -1.4}, "Ga 4s": {"electrons_per_atom": 1.3, "centre_eV": -6.42, "lower_mark_eV": -7.3, "upper_mark_eV": -3.5}, "Ga 4p": {"electrons_per_atom": 2.9, "centre_eV": -1.98, "lower_mark_eV": -3.7, "upper_mark_eV": -0.7}}, "states_at_the_fermi_level_per_eV_per_atom": 0.81, "mean_states_per_eV_per_atom_in_ranges_from_the_fermi_level": {"−1.5 to 0 eV": 0.8, "−0.3 to 0 eV": 0.9, "0 to 0.3 eV": 0.68, "0 to 1.5 eV": 1.23}, "shares_at_the_fermi_level_percent": {"Sc 3d": 69, "Ni 3d": 9, "Ga 4p": 2, "the rest": 19}, "states_at_the_fermi_level_per_eV_per_atom_of_its_element": {"Sc 3d": 0.84, "Ni 3d": 0.33, "Ga 4s": 0.013, "Ga 4p": 0.18}}, "ground_state": {"method": "r²SCAN", "program": "our DFT code", "energy_above_hull_meV_per_atom": 3, "magnetic_order": "none"}, "notes_on_the_results": {"notes": ["Within 1.5 eV of the Fermi level the density of states, per eV and atom and averaged over about 0.1 eV, is highest (1.80) at +0.95 eV. Within 1.5 eV of the Fermi level it is lowest (0.45) at −1.40 eV."]}, "run_times": {"this_property": ["Our DFT code, r²SCAN single point with density of states (18 atoms, 6×6×6 k-mesh, 11×11×11 k-mesh for the density of states): 69 s on 16 vCPUs (AMD EPYC)."]}}